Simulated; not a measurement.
{"formula": "BaVO3", "space_group": "P1", "property": "pair of antisites", "of": {"defect": "Ba and V on each other's sites", "charge": 0}, "method": {"name": "r²SCAN+U (U = 1 eV on V) supercell, relaxed in a fixed cell", "program": "dft", "known_error": "It wasn't checked against measurement; in our tests larger cells changed it by up to 0.52 eV, and may change it by more where the two atoms aren't neighbours or leave their sites."}, "notes": ["Only the neutral defect was calculated, though in a crystal with a gap a charged one may cost less.", "An element's sites are numbered in the order in which the structure lists them.", "The remaining notes are on the crystal's structure and ground state.", "In our tests on oxides, the gap in r²SCAN with a U missed measured ones by 0.5 eV on average, and was about as often too wide as too narrow.", "r²SCAN+U can choose the wrong magnetic order, or give one to a crystal that really has none.", "With a U, an order of the d orbitals can distort a crystal far more than it really does."], "caution": "Some of these results are doubtful; see the notes after them.", "values": {"energy_to_exchange_two_nearby_atoms_eV": null}, "structure": {"cell": {"a": 5.679, "b": 5.693, "c": 11.625, "alpha": 89.04, "beta": 89.88, "gamma": 60.17}, "sites": [["Ba", "1a", 0, 0, 0], ["Ba", "1a", 0.017, 0.9944, 0.3892], ["Ba", "1a", 0.3292, 0.3336, 0.7924], ["Ba", "1a", 0.6634, 0.6662, 0.5864], ["Ba", "1a", 0.6816, 0.6683, 0.1974], ["V", "1a", 0.0009, 0.9956, 0.7034], ["V", "1a", 0.3218, 0.3363, 0.5157], ["V", "1a", 0.3272, 0.332, 0.0689], ["V", "1a", 0.3725, 0.3291, 0.292], ["V", "1a", 0.6631, 0.6657, 0.8875], ["O", "1a", 0.0514, 0.4766, 0.3988], ["O", "1a", 0.1542, 0.1665, 0.5981], ["O", "1a", 0.1637, 0.6668, 0.596], ["O", "1a", 0.1881, 0.6303, 0.1944], ["O", "1a", 0.1985, 0.186, 0.1873], ["O", "1a", 0.3272, 0.8357, 0.7931], ["O", "1a", 0.4858, 0.0326, 0.39], ["O", "1a", 0.4935, 0.4914, 0.9963], ["O", "1a", 0.4949, 0.4861, 0.3892], ["O", "1a", 0.4972, 0.9987, 0.9884], ["O", "1a", 0.6475, 0.1753, 0.5876], ["O", "1a", 0.6521, 0.1781, 0.1955], ["O", "1a", 0.8286, 0.334, 0.792], ["O", "1a", 0.8334, 0.8476, 0.7839], ["O", "1a", 0.9962, 0.5007, 0.9869]], "relaxed_in": "r²SCAN+U (U = 1 eV on V)", "starting_structure": "a calculated one from the Materials Project"}, "ground_state": {"method": "r²SCAN+U", "program": "dft", "energy_above_hull_meV_per_atom": 63, "magnetic_order": "antiferromagnetic"}, "notes_on_the_results": {"notes": ["Those differ slightly, which adds to the error of any difference between the runs, and can by itself fail a check.", "Its energy isn't settled. One Ba lies 6.6 Å away, about as far as the supercell reaches, yet its bond to one O, which is 4.5 Å from the defect, goes from 2.87 to 3.57 Å. So the distortion may be that of the defect and its copies together, and a lone one's may differ. With both atoms back on their own sites, the supercell doesn't return to the crystal's state, but stays 0.22 eV above it. It changes the moments of atoms over 5.0 Å away by up to 0.7 μB, so the supercell has left the crystal's magnetic state. It changes how the orbitals are filled over 5.0 Å away, so the supercell has left the crystal's state. A pair that lies 1.85 eV above the cheapest fails a check. One V lies 6.7 Å away, about as far as the supercell reaches, yet its bond to one O, which is 4.9 Å from the defect, goes from 2.07 to 1.74 Å. So the distortion may be that of the defect and its copies together, and a lone one's may differ. In a supercell of 100 atoms that repeats every 11.4 Å, the calculation gave 3.89 eV for the exchange of Ba3–V3 (3.21 Å). Relaxed again without the swap, the supercell stays 0.22 eV above the undistorted crystal, so the swap is set against the undistorted one, with only 0.05 eV taken off for that. The cell's net moment changed by 2.00 μB. A lone swap's energy in this crystal may be very different, so nothing here counts as a value. A learned potential (PET-OMat) gave DFT its first guess. Ba5–V4 (3.36 Å), Ba2–V4 (3.36 Å), Ba1–V3 (3.35 Å), Ba4–V2 (3.40 Å), Ba4–V2 (3.35 Å), Ba4–V2 (3.41 Å) and Ba1–V4 (4.71 Å) don't count, since on relaxing one of the two atoms goes back to its own site.", "The remaining notes are on the crystal's structure and ground state.", "The crystal's relaxation began in space group P-3m1 with 25 atoms in the primitive cell, and didn't keep that symmetry.", "The lowest calculated mixture of competing phases rests on the fitted energy of V, with which that metal's compounds are usually off by 0.1 eV for each of its atoms, and seldom by over 0.3. Alloys and other metal-rich compounds of V are left out in r²SCAN+U, and one of them might lower the mixture."]}, "run_times": {"this_property": ["The learned potential PET-OMat, relaxations of a supercell with an antisite pair, 2 runs (100 atoms): 3.7 min (3 defect positions) and 5.8 min (68 defect positions) on 16 vCPUs (AMD EPYC).", "r²SCAN+U relaxation in a fixed cell, 19 runs (100 atoms, 8 k-points, spin-polarised): from 3.9 min (4 steps) to 48 min (63 steps) on 16 vCPUs, summing to 6.3 h.", "r²SCAN+U single point, 5 runs (100 atoms, 8 k-points, spin-polarised): 7.1 to 19 min each on 16 vCPUs, summing to 57 min.", "r²SCAN+U single point, 17 runs (spin-polarised): from 25 s (50 atoms, 16 k-points) to 17 min (100 atoms, 48 k-points) on 16 vCPUs, summing to 89 min.", "r²SCAN+U relaxation in a fixed cell, unconverged, 2 runs (100 atoms, 8 k-points, spin-polarised, 61 steps): 34 to 51 min each on 16 vCPUs (Intel Xeon).", "Together these used 165 vCPU-hours.", "Its runs, timed or not, include those on the perfect crystal."]}}